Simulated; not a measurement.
{"formula": "Y2ZnGa2", "space_group": "C2/m", "property": "plasma frequency and Fermi velocity", "method": {"name": "r²SCAN", "program": "The DFT code and BoltzTraP2 26.3.1", "known_error": "In our tests on 28 metals, its plasma frequencies missed the measured ones by 13% in the median and were mostly too high, most of all in the magnets Fe and FeSn, at 1.7 and 2.6 times the measured."}, "notes": ["BoltzTraP2 interpolated the bands from 1990 irreducible k-points. The sums over the Fermi surface are at 300 K, without spin–orbit coupling. The plasma frequency is Drude's, unscreened. All electrons are taken to have one mean free path λ, which isn't calculated. Correlations that make electrons heavier are left out.", "These are the figures of the magnetic order that is given, and can change much with that order."], "caution": "The crystal's structure or ground state is in some doubt; see the notes after the results.", "structure": {"cell": {"a": 10.671, "b": 4.348, "c": 10.444, "beta": 118.25}, "sites": [["Y", "4i", 0.0135, 0, 0.329], ["Y", "4i", 0.1845, 0, 0.0972], ["Zn", "4i", 0.2742, 0, 0.6526], ["Ga", "4i", 0.3611, 0, 0.4356], ["Ga", "4i", 0.4829, 0, 0.1165]], "relaxed_in": "r²SCAN", "starting_structure": "a calculated one from the Alexandria database"}, "values": {"plasma_frequency_eV": 2.79, "rms_fermi_velocity_1e5_m_per_s": 4.06, "resistivity_times_mean_free_path_1e-16_ohm_m2": 27.5, "lowest_plasma_frequency_eV": 2.55, "highest_plasma_frequency_eV": 3.03, "resistivity_times_mean_free_path_along_best_axis_1e-16_ohm_m2": 22.8, "resistivity_times_mean_free_path_along_worst_axis_1e-16_ohm_m2": 33.8, "spin_polarisation_of_current_percent": 11}, "ground_state": {"method": "r²SCAN", "program": "dft", "energy_above_hull_meV_per_atom": 23, "magnetic_order": "ferromagnetic", "kind_of_order_is_decided_in_this_method": false}, "notes_on_the_results": {"notes": ["The plasma frequency is 3.03 eV along b, 2.78 at 19° from a and 2.55 at 19° from the normal to the ab plane, with a root mean square of 2.79.", "The resistivity times λ is 22.8 × 10⁻¹⁶ Ω m² along b, 28.0 at 16° from a and 33.8 at 16° from the normal to the ab plane, with a harmonic mean of 27.5.", "The mean plasma frequency is 2.08 eV for the majority spin and 1.86 eV for the minority spin, which add in squares. In these sums the two spins have 0.25 and 0.14 states per eV and atom, with root-mean-square velocities of 3.79 and 4.49 × 10⁵ m/s. With one relaxation time, the current's spin polarisation is 11%, in favour of the majority spin.", "The remaining notes are on the crystal's structure and ground state.", "The magnetic order is undecided, since a rougher run with opposed spins, which are slight within the atomic spheres, ended near or below parallel spins and wasn't followed up. DFT often gives a metal weak moments that the real one lacks, so this one's may not be real."]}, "run_times": {"this_property": ["r²SCAN single point with band energies, 8 runs (10 atoms, 480 k-points, spin-polarised): from 39 s (bands at 128 k-points) to 68 s (bands at 995 k-points) on 16 vCPUs (AMD EPYC), summing to 6.7 min.", "BoltzTraP2, band interpolation and Boltzmann transport, 4 runs (10 atoms): from 4 s (13 bands, 128 irreducible k-points) to 22 s (14 bands, 1,990 irreducible k-points) on 4 vCPUs (AMD EPYC), summing to 38 s.", "Together these used 1.8 vCPU-hours."]}}